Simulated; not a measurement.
{"formula": "Sr2VMoO6", "space_group": "Cmme", "property": "orbital make-up of the electronic states", "method": {"name": "r²SCAN+U (U = 1 eV on V and 2.7 eV on Mo), with Löwdin's projections of the states", "program": "our DFT code", "known_error": "In our tests on eleven compounds of Cr to Ni, VASP's U, which acts on other orbitals than our DFT code's, gave the d states 1 to 9 points more of the valence edge, in one made the lowest empty state another band's, and moved the d states' centre up by up to 0.4 eV and the anion's p down by up to 0.6 in the five where those were compared, while another choice of orbitals often changes a share by 10 to 60% of itself."}, "notes": ["Our DFT code projects the states on free atoms' orbitals, made orthogonal by Löwdin's method, and our own script averages over energy, so counts and shares are approximate.", "A shell's centre is the mean energy of the middle 80% of its filled states, over all its element's atoms, and its marks are the means around their 10% and 90% points. Its count includes its share of the bonds, so a formally empty shell has one too.", "What a shell has below the lowest energy that is counted, as in the 2s bands of N, O and F, is left out, so its count can be short.", "Energies are from the valence-band top, and states are counted down to −12 eV. A shell may have gaps between its marks, so its centre is a mean and needn't be a level. Weight in a distant band can pull a mark far out, and the centre too.", "The U lowers the filled states of the shell that it acts on and raises the empty ones, so these figures depend on its size.", "The shares of the highest filled and the lowest empty state are means over any states that are degenerate with them. Those within 0.3 eV can differ, since a flatter band nearby can outweigh that state.", "The rest of the states lies in shells that aren't named, such as most elements' outer s, or in no orbital, as between the atoms. Most metals' empty p shells aren't projected on, so their neighbours' counts and shares take in part of that weight.", "The empty d shell of Sr is projected on for the shares, and not for the counts.", "The d shell of Sr is wide enough to take in part of the neighbours' states, so its weight in the filled states can be too high.", "The remaining notes are on the crystal's structure and ground state.", "In r²SCAN+U, our DFT code puts Mo₂O₃, of which our lists have no measured sample, 0.2 eV per Mo below a mixture of Mo and MoO₂, with the metal at its fitted energy. VASP, whose U acts on other orbitals, puts it 0.1 eV above. So the energy of a reaction in which trivalent Mo changes its valence is unsure by a few tenths of an eV per Mo, which can bear on the energy above the hull.", "The gap in r²SCAN+U may be too narrow, but a U on Mo or W can also open a gap in a crystal that is really a metal.", "r²SCAN+U can choose the wrong magnetic order, or give one to a crystal that really has none.", "A U can give moments to a compound with one d electron that really has none, as it does the metal SrVO₃, and VO₂, whose ions really pair.", "With a U, an order of the d orbitals can distort a crystal far more than it really does."], "caution": "The crystal's structure or ground state is in some doubt; see the notes after the results.", "structure": {"cell": {"a": 7.884, "b": 7.928, "c": 7.79}, "sites": [["Sr", "8n", 0.2499, 0.25, 0.2309], ["V", "4c", 0, 0, 0], ["Mo", "4d", 0, 0, 0.5], ["O", "4a", 0.25, 0, 0], ["O", "4b", 0.25, 0, 0.5], ["O", "4g", 0, 0.25, 0.5328], ["O", "4g", 0, 0.25, 0.9793], ["O", "8m", 0, 0.0237, 0.2395]], "relaxed_in": "r²SCAN+U (U = 1 eV on V and 2.7 eV on Mo)", "starting_structure": "a calculated one from the Materials Project"}, "values": {"filled_shells": {"V 3d": {"electrons_per_atom": 3.0, "centre_eV": -3.98, "lower_mark_eV": -6.1, "upper_mark_eV": -0.5}, "Mo 4d": {"electrons_per_atom": 3.8, "centre_eV": -4.71, "lower_mark_eV": -7.1, "upper_mark_eV": -0.7}, "O 2p": {"electrons_per_atom": 5.1, "centre_eV": -4.28, "lower_mark_eV": -6.5, "upper_mark_eV": -2.3}}, "shares_within_0.3_eV_of_the_valence_band_top_percent": {"V 3d": 61, "O 2p": 31, "Sr 4d": 3, "Mo 4d": 3, "the rest": 2}, "shares_within_0.3_eV_of_the_conduction_band_bottom_percent": {"Mo 4d": 41, "V 3d": 31, "O 2p": 24, "Sr 4d": 2, "the rest": 2}, "shares_of_the_highest_filled_state_percent": {"V 3d": 60, "O 2p": 32, "Sr 4d": 3, "Mo 4d": 3, "the rest": 2}, "shares_of_the_lowest_empty_state_percent": {"Mo 4d": 56, "O 2p": 24, "V 3d": 17, "Sr 4d": 1, "the rest": 1}}, "ground_state": {"method": "r²SCAN+U", "program": "our DFT code", "energy_above_hull_meV_per_atom": 19, "magnetic_order": "antiferromagnetic"}, "notes_on_the_results": {"notes": ["The remaining notes are on the crystal's structure and ground state.", "The crystal's relaxation began in space group Pmna with 20 atoms in the primitive cell, and didn't keep that symmetry.", "Another structure of this formula, one built by analogy with a form of Sr₂MnMoO₆, in space group I4/m, lies 12 meV per atom below the crystal.", "The lowest calculated mixture of competing phases rests on the fitted energy of Mo, with which that metal's compounds are usually off by 0.1 eV for each of its atoms, and seldom by over 0.3. Alloys and other metal-rich compounds of Mo are left out in r²SCAN+U, and one of them might lower the mixture.", "The electrons with a U may settle in several states, and this is the lowest that a search found in this cell."]}, "run_times": {"this_property": ["Our DFT code, r²SCAN+U single point with density of states, 2 runs (40 atoms, 4×4×4 k-mesh, 7×7×7 k-mesh for the density of states, spin-polarised): 3.0 to 4.4 min each on 16 vCPUs (AMD EPYC).", "Of these, the runs added for the analysis of the shells (methods run: r²SCAN+U) used 49 vCPU-minutes.", "Of these, the runs added for the analysis of the band edges (methods run: r²SCAN+U) used 70 vCPU-minutes.", "A calculation may also rest on runs that weren't added for it."]}}